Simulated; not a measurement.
{"formula": "Ti3Ag", "space_group": "P4/nmm", "property": "relaxed structure and formation energy", "method": {"name": "r²SCAN", "program": "dft", "known_error": "On alloys and other crystals with few anions or none in our tests, it missed measured formation enthalpies by 0.05 eV per atom and volumes by 1.5% on average. Its competing phases and elements may have used any of our builds. Put on one zero, their energies agreed within 0.13 meV per atom in nine of ten, but about one magnetic run in fifty ended in another state."}, "notes": ["A learned potential took the relaxation's first steps, and DFT finished it. No distortion of lower symmetry was looked for, except any that an order of spins or orbitals brings, so the crystal may be unstable against one.", "The hull is built from a list of measured and predicted phases of these elements, in the same method. Most of those were relaxed by a learned potential and then loosely by DFT, which in a few left the potential's cell as it was.", "In our tests the cohesive energies of 22 transition metals missed by 0.4 eV per atom on average, and a compound carries its elements' errors in proportion.", "The states at the Fermi level are averaged over about 0.1 eV.", "A label such as Ti1 counts that element's sites, in the structure's order.", "The formation energy is relative to ω-Ti (lower in r²SCAN than its usual form) and fcc Ag."], "structure": {"origin_choice": 2, "cell": {"a": 2.894, "c": 16.466}, "sites": [["Ti", "2c", 0.25, 0.25, 0.063], ["Ti", "2c", 0.25, 0.25, 0.3096], ["Ti", "2c", 0.25, 0.25, 0.8103], ["Ag", "2c", 0.25, 0.25, 0.5633]], "relaxed_in": "r²SCAN", "before_relaxation": {"source": "a calculated one from the Alexandria database", "space_group": "P4/nmm", "origin_choice": 2, "cell": {"a": 2.901, "c": 16.487}, "sites": [["Ti", "2c", 0.25, 0.25, 0.0623], ["Ti", "2c", 0.25, 0.25, 0.3065], ["Ti", "2c", 0.25, 0.25, 0.8126], ["Ag", "2c", 0.25, 0.25, 0.5652]]}}, "values": {"formation_energy_eV_per_atom": 0.026, "energy_above_hull_meV_per_atom": 59, "cohesive_energy_eV_per_atom": 4.2, "band_gap_eV": 0.0, "states_at_fermi_level_per_eV_per_atom": 1.04, "unenhanced_sommerfeld_coefficient_mJ_per_K2_per_mol_of_atoms": 2.45, "density_g_per_cm3": 6.06, "volume_Å3_per_atom": 17.23, "magnetic_order": "none", "dimensions_of_bonding": 3, "is_polar": false, "nearest_neighbours_Å": {"Ti–Ti": 2.84, "Ag–Ag": 2.89}, "neighbours": {"Ti1": "12 Ti (4 at 2.89, 4 at 2.91 and 4 at 2.92 Å) [cuboctahedron]", "Ti2": "8 Ti (4 at 2.84 and 4 at 2.89 Å) and 4 Ag at 2.93 Å [cuboctahedron]", "Ti3": "12 Ti (4 at 2.84, 4 at 2.89 and 4 at 2.92 Å) [cuboctahedron]", "Ag": "8 Ag (4 at 2.89 and 4 at 2.92 Å) and 4 Ti at 2.93 Å [cuboctahedron]"}, "lowest_mixture_of_other_formulas": [{"formula": "Ti2Ag", "space_group": "I4/mmm", "share_of_atoms": 0.75, "formation_energy_eV_per_atom": -0.043, "structure_is_from": "the Materials Project"}, {"formula": "Ti", "share_of_atoms": 0.25}], "energy_above_that_mixture_meV_per_atom": 59}, "measured": ["Measured on Ti3Ag (P4/mmm): volume 17.31 Å³/atom (diffraction)."], "notes_on_the_results": {"notes": ["Learned potentials relaxed some other structures of this formula and put them higher, and DFT didn't calculate them, so one may still be lower. The nearest are in space groups Pm-3n and Pm-3m, and are estimated to lie about 10 and 100 meV per atom higher.", "The relaxed crystal is itself among the listed phases, one from Alexandria.", "No lower state came from starting with parallel or opposed spins. The first, coarse run had moments, which died in the relaxation."]}, "run_times": {"relaxation_and_ground_state": ["The learned potential PET-MAD, first guess at the structure, which DFT may not use (8 atoms): 14 s on 4 vCPUs (AMD EPYC).", "r²SCAN single point, 16 runs: from 7 s (8 atoms, 64 k-points, spin-polarised) to 51 s (16 atoms, 144 k-points, spin-polarised, light settings) on 4 vCPUs, summing to 5.3 min.", "r²SCAN single point, 3 runs (16 atoms, 144 k-points, spin-polarised, light settings): 16 to 37 s each on 16 vCPUs, summing to 73 s.", "r²SCAN single point (16 atoms, 432 k-points, spin-polarised): 5 s on one H100 GPU.", "r²SCAN relaxation, 2 runs (8 atoms, 324 k-points, spin-polarised, 7 steps): 52 to 73 s each on 4 vCPUs (Intel Xeon).", "r²SCAN single point with band energies (8 atoms, 392 k-points, bands at 175 k-points): 20 s on 4 vCPUs (Intel Xeon 6975P-C).", "Together these used 51 vCPU-minutes and 5 s of an H100."]}}